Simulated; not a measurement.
{"series": "AlH(CH3)2Cl*, on the clean faces of conductors", "what_changes": "the face", "about": "These values are gathered from the members' own records, and the series may have further members that aren't given here. A pair of members is compared in the methods that have both. The methods disagree on it if two put it in opposite orders, each by more than any stated margin, and it's otherwise too close to tell if one is within that margin. Signs are counted likewise. A percentage is null where the mean size is within the margin. Agreement between methods doesn't show that they're right.", "quantities": [{"quantity": "the energy of Al(solid) + 2 CH4(g) + HCl(g) → AlH(CH3)2Cl* + H2(g), in eV", "methods_and_checks": ["Plane-wave PAW DFT. rev-vdW-DF2 made the structures and vibrations, from starts that learned potentials proposed, and r²SCAN+rVV10, optB88-vdW and RPBE are single points on those structures. optB88-vdW is close kin to rev-vdW-DF2, so their agreement shows little, and RPBE has no dispersion, so it binds large fragments too weakly. A star marks what is adsorbed. Each fragment is alone in its cell on a clean face, where a film that grows is crowded and rough. Energies are electronic, with no zero-point energy unless they say so. Against 9 binding energies of H, O and small molecules on Ru, Rh and Ir, derived from measurements, the mean absolute error was 0.33 eV (29% of the mean size) in rev-vdW-DF2, 0.49 (43%) in r²SCAN+rVV10, 0.33 (29%) in optB88-vdW and 0.29 (25%) in RPBE. In rev-vdW-DF2, all of them were too strong. RPBE's error is mostly that of NH₃ and two alkanes, which it binds too weakly or not at all. In rev-vdW-DF2, 7 differences between them of over 0.2 eV (0.61 on average) were 25% off, and 100% had the right sign. So rev-vdW-DF2 missed our pass mark (0.2 eV and 25%, with differences under 50% off and 85% right in sign). Trends between faces are barely tested. No measured case had a halogen, a precursor or a large ligand, or was on Mo or a compound. In all 26 whole reactions that were checked against tabulated enthalpies (of metal halides, carbonyls and RuO₄), all four methods put the way from the gaseous precursor to the film too far uphill, by a mean 1.6 to 1.9 eV a molecule (47% to 57% of the mean size). Their spread doesn't show this error, and how it's shared among the steps is unknown."], "members": [{"member": "Al₃Ta(110)", "rev-vdW-DF2": -1.36, "r²SCAN+rVV10": -1.35, "optB88-vdW": -1.71, "RPBE": -0.53}, {"member": "Al₃Ti(110)", "rev-vdW-DF2": -1.24, "r²SCAN+rVV10": -1.34, "optB88-vdW": -1.43, "RPBE": -0.07}, {"member": "CoAl(110)", "note": "In DFT 3 of its 6 starts didn't stay whole, and the lowest of those became Al(CH3)Cl* + CH3* + H*, so this minimum may be a high and short-lived one, whose energy is no guide to how strongly the face binds it.", "rev-vdW-DF2": -1.76, "r²SCAN+rVV10": -2.06, "optB88-vdW": -1.95, "RPBE": -0.53}, {"member": "IrAl(110)", "note": "It is 1.25 eV higher in rev-vdW-DF2 in the lowest pose found with no bond past the usual limit.", "rev-vdW-DF2": -2.32, "r²SCAN+rVV10": -2.68, "optB88-vdW": -2.42, "RPBE": -1.04}, {"member": "NiAl(100)", "note": "In DFT 1 of its 6 starts didn't stay whole, and the lowest of those became AlH(CH3)Cl* + CH3*, so this minimum may be a high and short-lived one, whose energy is no guide to how strongly the face binds it.", "rev-vdW-DF2": -2.26, "r²SCAN+rVV10": -2.4, "optB88-vdW": -2.52, "RPBE": -1.09}, {"member": "NiAl(110)", "note": "In DFT 2 of its 5 starts didn't stay whole, and the lowest of those became Al(CH3)2Cl* + H*, so this minimum may be a high and short-lived one, whose energy is no guide to how strongly the face binds it.", "rev-vdW-DF2": -0.63, "r²SCAN+rVV10": -0.62, "optB88-vdW": -0.99, "RPBE": 0.31}, {"member": "Ni₂Al₃(10-11)", "rev-vdW-DF2": -1.94, "r²SCAN+rVV10": -2.06, "optB88-vdW": -2.29, "RPBE": -1.06}, {"member": "RhAl(110)", "note": "It is 1.09 eV higher in rev-vdW-DF2 in the lowest pose found with no bond past the usual limit. In DFT 1 of its 5 starts didn't stay whole, and the lowest of those became AlH(CH3)Cl* + CH3*, so this minimum may be a high and short-lived one, whose energy is no guide to how strongly the face binds it.", "rev-vdW-DF2": -1.96, "r²SCAN+rVV10": -2.26, "optB88-vdW": -2.06, "RPBE": -0.66}, {"member": "RuAl(100)", "rev-vdW-DF2": -2.15, "r²SCAN+rVV10": -2.28, "optB88-vdW": -2.38, "RPBE": -0.99}, {"member": "RuAl(110)", "note": "In DFT 1 of its 5 starts didn't stay whole, and the lowest of those became Al(CH3)* + CH3* + Cl* + H*, so this minimum may be a high and short-lived one, whose energy is no guide to how strongly the face binds it.", "rev-vdW-DF2": -1.92, "r²SCAN+rVV10": -2.27, "optB88-vdW": -2.01, "RPBE": -0.51}, {"member": "γ-TiAl(110)", "note": "It is 0.19 eV higher in rev-vdW-DF2 in the lowest pose found with no bond past the usual limit. In DFT 3 of its 5 starts didn't stay whole, and the lowest of those became Al(CH3)Cl* + CH3* + H*, so this minimum may be a high and short-lived one, whose energy is no guide to how strongly the face binds it.", "rev-vdW-DF2": -1.25, "r²SCAN+rVV10": -1.44, "optB88-vdW": -1.41, "RPBE": -0.11}, {"member": "η₂-CuAl(001)", "rev-vdW-DF2": -1.71, "r²SCAN+rVV10": -1.76, "optB88-vdW": -2.09, "RPBE": -0.8}, {"member": "θ-CuAl₂(001)", "rev-vdW-DF2": -1.47, "r²SCAN+rVV10": -1.51, "optB88-vdW": -1.79, "RPBE": -0.49}, {"member": "θ-CuAl₂(101)", "note": "It is 0.10 eV higher in rev-vdW-DF2 in the lowest pose found with no bond past the usual limit.", "rev-vdW-DF2": -1.16, "r²SCAN+rVV10": -1.47, "optB88-vdW": -1.41, "RPBE": -0.18}], "agreement": {"margin": 0.05, "all methods but RPBE": {"on_each_member's_sign": {"agree": 14, "disagree": 0}, "on_each_pair's_order": {"agree": 73, "disagree": 8, "too_close_to_tell": 10}}, "all methods": {"on_each_member's_sign": {"agree": 13, "disagree": 1}, "on_each_pair's_order": {"agree": 64, "disagree": 11, "too_close_to_tell": 16}}, "r²SCAN+rVV10 against rev-vdW-DF2": {"on_each_member's_sign": {"agree": 14, "disagree": 0}, "on_each_pair's_order": {"agree": 77, "disagree": 3, "too_close_to_tell": 11}, "mean_difference": -0.169, "mean_absolute_difference_as_percent_of_the_mean_size": 10.4, "mean_absolute_difference_in_changes_between_members_as_percent_of_their_mean_size": 27.5}, "optB88-vdW against rev-vdW-DF2": {"on_each_member's_sign": {"agree": 14, "disagree": 0}, "on_each_pair's_order": {"agree": 80, "disagree": 2, "too_close_to_tell": 9}, "mean_difference": -0.238, "mean_absolute_difference_as_percent_of_the_mean_size": 14.4, "mean_absolute_difference_in_changes_between_members_as_percent_of_their_mean_size": 21.5}, "RPBE against rev-vdW-DF2": {"on_each_member's_sign": {"agree": 13, "disagree": 1}, "on_each_pair's_order": {"agree": 71, "disagree": 5, "too_close_to_tell": 15}, "mean_difference": 1.1, "mean_absolute_difference_as_percent_of_the_mean_size": 66.5, "mean_absolute_difference_in_changes_between_members_as_percent_of_their_mean_size": 37.0}}}]}